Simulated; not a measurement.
{"material": "amorphous SiO₂/largely crystalline HfO₂ with an oxide layer of 50% Ac and 50% Tl, at 3.6×10¹⁴ cations/cm²", "family": "thinner and thicker dipole layers between amorphous silica and largely crystalline hafnia", "design": {"dopant": "Ac", "codopant": "Tl", "share": 50, "cations": 4}, "added_cations_1e14_per_cm2": {"Ac": 1.81, "Tl": 1.81}, "method": "Learned potentials made this structure. NEP89 quenched the two films, and PET-MAD relaxed them, and then, with every mass set to 25 u, melted the middle of the stack at 5000 K, held it at 3200 K for 4.5 ps, cooled it to 1400 K in 9 ps and then to 100 K, and relaxed it. r²SCAN at 500 eV (PAW, Γ point, dipole correction) then relaxed it for up to 12 steps, towards 0.12 eV/Å. Atoms tagged 0 stayed where the potentials put them, and those tagged 2 moved as one body. The undoped stacks' and crystalline oxides' values were calculated beforehand in the DFT code, with the same PAW files. A threshold shift is the vacuum step of a blank, which is the same stack with a layer of HfO₂, less this stack's. The blank's layer has as many cations as this one. What HSE06 adds to the blank is taken from a blank with eight. No cell was tested for whether bonds still join the silica to the hafnia.", "check_against_measurements": "At this dose the method failed its check. With La, Al and Y, mean shifts from the blank were 0.165 V off, where predicting no shift gives 0.166, though the three came out in the measured order. From the stack with no layer, which wasn't the check's zero, they were 0.05 V off. The measured values were interpolated or scaled from other doses, and the other elements and quantities are unchecked at this one. No measured shift was compared for Ac. No measured shift was compared for Tl.", "limits": "There is no silicon channel, gate metal or fixed charge, and the layer was put at the interface by hand. The potentials have no explicit long-range electrostatics. PET-MAD's energies favour large dipoles more than r²SCAN's do, so it probably exaggerates differences between layers. The slab's free faces can set its gap. The melt's height is fixed by an assumed volume for each oxide, which the added thickness mostly repeats.", "note": "This is one small glass. Its step scatters from glass to glass by 0.6 to 1.2 V, depending on the layer, so only the mean of many is a prediction. A state's shares are as the DFT code divides it among the atoms, and another division would give other shares.", "zero_of_the_shifts": "The blank only adds HfO₂ to HfO₂, which should shift nothing, yet its vacuum step lies 0.21 ± 0.05 V from that of the stack with no layer, for an unknown cause. So the zero of these shifts is unsure by about that much, and those from the blank were mostly more negative than the measured ones.", "threshold_shift_of_all_cells_V": {"mean": -0.551, "standard_error": 0.073, "cells": 127, "mean_from_the_stack_with_no_layer": -0.332}, "r2SCAN": {"vacuum_step_hafnia_less_silica_eV": -1.048, "slab_gap_eV": 3.84, "highest_filled_state_shares": {"Si": 0.02, "O": 0.55, "Hf": 0.02, "Tl": 0.4, "Ac": 0.01}, "lowest_empty_state_shares": {"Si": 0.0, "O": 0.4, "Hf": 0.6, "Tl": 0.0, "Ac": 0.0}, "threshold_shift_V": 0.382, "largest_force_left_eV_per_angstrom": 0.116, "dopants": {"Ac": {"effective_coordination_number": 5.61, "oxygen_bond_angstrom": 2.508, "share_of_its_oxygens_on_Si": 0.15, "share_of_its_oxygens_on_Hf": 0.92}, "Tl": {"effective_coordination_number": 3.2, "oxygen_bond_angstrom": 2.51, "share_of_its_oxygens_on_Si": 0.29, "share_of_its_oxygens_on_Hf": 0.71}}, "Si_O_Si_bridges": 46, "oxygens_on_one_Si": 4, "O_O_bonds": 0}, "structure_from_the_learned_potentials": {"cell_angstrom": [10.5, 10.5, 28.0], "elements": "Si O Si O O O O O O Si O O Si O O O Si O O O Si O O O Si O O O O O Si O Si Si Si Si Si Si O O O O O Si Si O O O Si O O Si O Si Si O O Si O Si O O O O Si O O O O O Si O O O O Hf O O O O Hf O O Hf O Hf Hf O O O O O Hf O Hf O Hf O Hf Hf Hf O Hf O Hf O Hf O Hf O O Hf O O Hf O Hf O O O O O O Hf Hf Hf Hf O O O O Hf O O O O O O O O O Hf O O Tl Ac O O O Tl O Ac", "tags": "11010110011110111000000011111010111100011100100100101001100110111001000112222112122212121111211211121212221122211211221112111221122222221111221211111111", "positions_angstrom": [[7.227, 2.357, 14.066], [7.362, 9.556, 13.051], [9.562, 9.841, 6.448], [10.206, 6.789, 11.372], [8.583, 8.67, 5.84], [10.42, 2.749, 11.763], [2.185, 1.657, 11.989], [3.155, 3.699, 8.004], [9.185, 4.072, 5.744], [3.255, 5.273, 11.416], [2.717, 0.078, 9.934], [0.371, 9.413, 11.794], [7.993, 7.956, 9.527], [2.905, 9.26, 7.736], [4.013, 8.343, 10.108], [5.981, 3.186, 10.2], [2.736, 9.057, 9.331], [1.441, 1.63, 7.439], [7.373, 2.01, 5.923], [2.531, 6.176, 7.453], [7.741, 3.559, 6.374], [5.068, 5.57, 7.733], [2.299, 7.861, 5.513], [6.284, 1.317, 8.194], [3.216, 0.534, 11.393], [1.432, 2.851, 9.725], [9.46, 8.592, 9.62], [4.468, 4.312, 11.96], [7.032, 8.711, 10.592], [8.574, 0.166, 7.465], [6.94, 8.338, 12.153], [7.752, 3.458, 8.03], [3.968, 8.172, 11.732], [7.044, 2.506, 9.154], [5.246, 2.888, 11.633], [8.849, 2.937, 11.589], [7.122, 0.737, 6.938], [2.515, 6.272, 5.836], [0.587, 4.054, 7.459], [7.558, 1.578, 19.059], [4.545, 1.459, 11.337], [3.453, 5.521, 9.854], [2.121, 0.061, 5.535], [1.067, 1.28, 5.87], [8.726, 6.117, 11.411], [4.037, 5.784, 5.359], [10.129, 0.573, 5.536], [1.479, 8.14, 9.765], [3.575, 5.255, 8.288], [0.416, 9.106, 6.96], [5.963, 2.675, 13.072], [7.108, 8.424, 6.539], [8.571, 4.539, 11.717], [5.492, 5.781, 6.173], [1.964, 9.177, 6.41], [7.765, 6.923, 12.503], [3.435, 9.648, 12.27], [1.657, 3.068, 8.175], [7.347, 8.009, 8.099], [1.415, 2.918, 11.31], [8.045, 6.384, 9.965], [6.373, 9.893, 6.38], [3.192, 6.751, 12.109], [1.948, 4.382, 11.774], [0.149, 8.299, 10.726], [0.985, 2.749, 5.161], [1.237, 5.369, 5.288], [8.266, 2.226, 10.242], [6.233, 7.219, 5.907], [6.572, 4.59, 5.847], [0.334, 4.105, 5.858], [5.397, 7.861, 12.444], [7.483, 9.507, 19.113], [2.249, 8.12, 21.018], [0.486, 3.187, 22.834], [3.998, 7.006, 21.305], [5.743, 5.6, 20.82], [0.384, 9.604, 18.587], [3.99, 1.167, 19.116], [7.502, 0.38, 22.77], [5.872, 0.385, 18.685], [3.994, 3.191, 22.832], [0.492, 0.378, 22.776], [3.991, 1.756, 21.307], [0.486, 1.537, 19.198], [0.498, 7.004, 21.312], [9.239, 5.44, 18.642], [7.49, 3.189, 22.83], [7.27, 4.218, 18.333], [5.808, 6.52, 17.184], [0.476, 6.689, 19.114], [2.294, 6.636, 17.103], [9.24, 4.339, 22.407], [9.419, 4.059, 17.065], [2.138, 5.44, 18.701], [2.236, 0.343, 20.822], [7.33, 8.052, 17.614], [8.638, 9.542, 16.958], [7.723, 2.737, 17.003], [2.24, 4.338, 22.407], [2.128, 0.225, 18.655], [5.742, 2.871, 21.012], [8.113, 9.584, 14.909], [3.99, 5.63, 22.773], [0.488, 1.753, 21.305], [4.004, 8.439, 22.834], [5.702, 5.361, 18.806], [9.885, 8.866, 14.682], [5.743, 4.34, 22.401], [7.497, 8.439, 22.831], [5.748, 8.123, 21.01], [4.01, 7.787, 17.139], [0.453, 4.212, 19.088], [9.241, 5.599, 20.826], [0.473, 2.851, 17.63], [7.4, 1.096, 15.078], [9.251, 9.592, 22.403], [9.251, 8.121, 21.018], [2.037, 4.059, 17.111], [7.091, 8.002, 15.488], [7.437, 6.677, 19.231], [0.502, 8.436, 22.839], [4.437, 4.097, 15.72], [3.87, 2.894, 17.141], [9.162, 0.143, 18.676], [7.493, 1.755, 21.301], [5.75, 9.588, 22.402], [5.738, 1.915, 17.236], [4.079, 4.135, 18.699], [5.745, 0.346, 20.82], [7.489, 5.632, 22.779], [7.498, 7.006, 21.306], [3.994, 0.38, 22.775], [2.239, 2.867, 21.022], [9.246, 0.346, 20.815], [2.234, 5.595, 20.824], [2.17, 1.581, 17.14], [8.39, 2.214, 12.951], [3.98, 6.758, 19.12], [5.495, 9.229, 17.575], [0.492, 5.628, 22.784], [2.249, 9.589, 22.407], [9.376, 1.542, 17.136], [9.24, 2.874, 21.013], [0.424, 0.326, 13.616], [0.418, 8.155, 16.687], [8.986, 6.817, 17.23], [2.737, 9.314, 17.407], [7.333, 3.598, 15.132], [2.291, 5.332, 14.899], [4.106, 7.288, 15.252], [5.905, 5.924, 14.733]]}, "structure_after_r2SCAN": {"cell_angstrom": [10.5, 10.5, 28.0], "elements": "Si O Si O O O O O O Si O O Si O O O Si O O O Si O O O Si O O O O O Si O Si Si Si Si Si Si O O O O O Si Si O O O Si O O Si O Si Si O O Si O Si O O O O Si O O O O O Si O O O O Hf O O O O Hf O O Hf O Hf Hf O O O O O Hf O Hf O Hf O Hf Hf Hf O Hf O Hf O Hf O Hf O O Hf O O Hf O Hf O O O O O O Hf Hf Hf Hf O O O O Hf O O O O O O O O O Hf O O Tl Ac O O O Tl O Ac", "tags": "11010110011110111000000011111010111100011100100100101001100110111001000112222112122212121111211211121212221122211211221112111221122222221111221211111111", "positions_angstrom": [[6.961, 2.423, 14.062], [7.066, 9.525, 13.032], [9.562, 9.841, 6.448], [10.185, 6.814, 11.391], [8.583, 8.67, 5.84], [10.304, 2.548, 11.707], [2.142, 1.652, 12.004], [3.155, 3.699, 8.004], [9.185, 4.072, 5.744], [3.056, 5.255, 11.384], [2.603, 0.054, 9.933], [0.41, 9.39, 11.85], [7.933, 7.954, 9.553], [2.905, 9.26, 7.736], [3.905, 8.302, 10.104], [5.818, 3.263, 10.068], [2.657, 9.045, 9.322], [1.441, 1.63, 7.439], [7.373, 2.01, 5.923], [2.531, 6.176, 7.453], [7.741, 3.559, 6.374], [5.068, 5.57, 7.733], [2.299, 7.861, 5.513], [6.284, 1.317, 8.194], [3.143, 0.52, 11.374], [1.41, 2.831, 9.719], [9.359, 8.666, 9.729], [4.263, 4.273, 11.894], [6.88, 8.638, 10.571], [8.574, 0.166, 7.465], [6.792, 8.264, 12.134], [7.752, 3.458, 8.03], [3.842, 8.125, 11.724], [6.971, 2.541, 9.15], [5.097, 2.904, 11.498], [8.755, 2.936, 11.682], [7.122, 0.737, 6.938], [2.515, 6.272, 5.836], [0.587, 4.054, 7.459], [6.885, 1.509, 19.122], [4.466, 1.442, 11.202], [3.34, 5.533, 9.836], [2.121, 0.061, 5.535], [1.067, 1.28, 5.87], [8.712, 6.131, 11.415], [4.037, 5.784, 5.359], [10.129, 0.573, 5.536], [1.371, 8.153, 9.713], [3.575, 5.255, 8.288], [0.416, 9.106, 6.96], [5.864, 2.7, 12.897], [7.108, 8.424, 6.539], [8.64, 4.555, 11.72], [5.492, 5.781, 6.173], [1.964, 9.177, 6.41], [7.715, 6.928, 12.473], [3.404, 9.637, 12.253], [1.657, 3.068, 8.175], [7.347, 8.009, 8.099], [1.301, 2.857, 11.307], [8.056, 6.378, 9.951], [6.373, 9.893, 6.38], [3.01, 6.728, 12.095], [1.741, 4.37, 11.743], [0.101, 8.317, 10.756], [0.985, 2.749, 5.161], [1.237, 5.369, 5.288], [8.065, 2.251, 10.36], [6.233, 7.219, 5.907], [6.572, 4.59, 5.847], [0.334, 4.105, 5.858], [5.26, 7.714, 12.41], [6.825, 9.443, 19.15], [1.575, 8.034, 21.073], [-0.188, 3.101, 22.888], [3.324, 6.921, 21.359], [5.069, 5.514, 20.874], [-0.275, 9.547, 18.686], [3.328, 1.096, 19.175], [6.828, 0.294, 22.825], [5.204, 0.315, 18.733], [3.32, 3.105, 22.886], [-0.182, 0.292, 22.83], [3.317, 1.67, 21.361], [-0.181, 1.477, 19.257], [-0.176, 6.918, 21.366], [8.571, 5.378, 18.699], [6.815, 3.104, 22.884], [6.592, 4.161, 18.382], [5.162, 6.481, 17.214], [-0.184, 6.619, 19.15], [1.669, 6.544, 17.132], [8.566, 4.253, 22.461], [8.756, 3.998, 17.152], [1.491, 5.368, 18.741], [1.562, 0.257, 20.876], [6.687, 8.007, 17.635], [8.032, 9.48, 17.019], [7.065, 2.688, 17.059], [1.565, 4.253, 22.461], [1.467, 0.164, 18.711], [5.067, 2.785, 21.066], [7.59, 9.607, 14.96], [3.316, 5.544, 22.827], [-0.187, 1.667, 21.359], [3.33, 8.353, 22.888], [5.041, 5.325, 18.852], [9.394, 9.029, 14.738], [5.068, 4.254, 22.455], [6.823, 8.353, 22.886], [5.074, 8.037, 21.064], [3.366, 7.726, 17.163], [-0.194, 4.146, 19.149], [8.566, 5.513, 20.88], [-0.181, 2.794, 17.691], [6.954, 1.12, 15.021], [8.576, 9.506, 22.457], [8.577, 8.035, 21.072], [1.388, 3.984, 17.162], [6.522, 8.007, 15.491], [6.764, 6.626, 19.281], [-0.172, 8.35, 22.893], [3.807, 4.013, 15.763], [3.215, 2.826, 17.168], [8.506, 0.087, 18.734], [6.819, 1.669, 21.355], [5.076, 9.503, 22.456], [5.095, 1.813, 17.259], [3.446, 4.072, 18.718], [5.071, 0.261, 20.874], [6.814, 5.546, 22.833], [6.823, 6.92, 21.36], [3.32, 0.294, 22.829], [1.565, 2.781, 21.076], [8.572, 0.26, 20.869], [1.56, 5.509, 20.878], [1.507, 1.505, 17.2], [8.308, 2.385, 13.142], [3.323, 6.69, 19.171], [4.838, 9.164, 17.618], [-0.182, 5.542, 22.838], [1.575, 9.503, 22.461], [8.702, 1.493, 17.205], [8.566, 2.788, 21.068], [0.451, 0.151, 13.765], [-0.212, 8.086, 16.79], [8.315, 6.739, 17.282], [2.077, 9.234, 17.492], [6.818, 3.61, 15.176], [1.707, 5.259, 14.904], [3.493, 7.271, 15.27], [5.334, 5.918, 14.779]]}, "run_times": ["melt and quench of 2 cells with the learned potential PET-MAD, 64 runs (152 atoms): 2,760 to 8,044 s each on 4 vCPUs (AMD EPYC).", "r²SCAN relaxation, 127 runs (152 atoms): 263 to 1,882 s each on 16 vCPUs (AMD EPYC, Intel Xeon).", "HSE06 single point, 4 runs (152 atoms): 665 to 1,235 s each on 16 vCPUs (AMD EPYC, Intel Xeon)."]}